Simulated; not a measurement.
{"material": "Pmmn Ag₃Sn(001) on P4₂/mnm RuO₂(110)", "family": "joints between two conductors", "design": {"substrate": "RuO2", "film": "Ag3Sn", "fit": 1}, "method": "One abrupt interface between two stoichiometric slabs in vacuum, at 0 K, with the film strained to the substrate. Indices are on the axes of each space group's standard setting. Each crystal was relaxed beforehand in r²SCAN+rVV10 in VASP. The learned potential PET-MAD ranked its faces and endings, and with D3 chose the arrangement, and but for magnetic metals and some other magnets set the film's thinning and inner displacements and each slab's far face, which DFT holds as they are. r²SCAN+rVV10 in our DFT code (PAW, 480 eV, dipole correction) relaxed up to 6 Å on each side of the interface, and the same atoms of each slab alone, for up to three pairs of endings. The values are those of the pair with the highest work of separation less the cost of its two cuts, which is the potential's less what the bare slabs gain in DFT.", "check_against_measurements": {"summary": "The works were compared with published values for 30 pairs. The 6 pairs of solid elements, whose values rest on estimated surface energies, were 0.27 J/m² off (root mean square), but the 24 of a metal on a carbide, nitride or boride, mostly measured as liquid drops and then raised by 28% (the median by which the solid metals' calculated surface energies exceed their liquids' measured surface tensions), were 1.3 J/m² too high on average, and their differences hardly beat predicting none (1.15 against 1.26 J/m²). The work functions of 41 faces, nearly all of elements, were 0.31 eV off, and 0.11 eV too low on average. Works between other compounds, and the distance, are unchecked. About a fifth of the library was added after this comparison: most of its magnets, ordered alloys and semimetals, every crystal of over 24 atoms, and those with Pr, Nd or a noble gas.", "properties": {"work of separation": {"bar": "missed, with an error in a change of 1.18 J/m², against a bar of 0.45 and 1.44 for predicting no change", "least_change_taken_as_resolved": "1.45 J/m²"}, "contact potential": {"bar": "missed, with an error in a change of 0.41 eV, against a bar of 0.30 and 0.82 for predicting no change", "least_change_taken_as_resolved": "0.45 eV"}}}, "warnings": ["Nothing tests how far the two crystals would react in time, or whether this interface could be grown. Other faces, endings or oxygen contents can give very different values."], "substrate": {"formula": "RuO2", "space_group": "P4_2/mnm", "lattice_lengths_A": [4.469, 4.469, 3.11], "face": "(110)", "cells_in_the_ending": 1, "outer_planes_before_relaxing": "O, Ru₂O₂ at 1.2 Å, O at 2.5 Å", "on_the_relaxed_bare_face": "each element's outermost atom lies at a depth of 0.0 Å for O and 1.1 Å for Ru", "bare_work_function_eV": 5.46}, "film": {"formula": "Ag3Sn", "space_group": "Pmmn", "lattice_lengths_A": [4.764, 6.022, 5.165], "face": "(001)", "cells_in_the_ending": 1, "outer_planes_before_relaxing": "AgSn, Ag₂ at 0.9 Å, Ag₂ at 2.6 Å", "on_the_relaxed_bare_face": "each element's outermost atom lies at a depth of 0.0 Å for Sn and 0.2 Å for Ag", "note": "The lattice lengths are the unstrained crystal's, and the bare levels the strained film's.", "bare_work_function_eV": 4.37}, "fit": "2 cells of Ag₃Sn(001) on 3 of RuO₂(110), with [010] along [1-10], in 59.0 Å² and 120 atoms; the film is strained by +5.0% and −2.1% in the plane and −2.0% along its normal", "values": {"work_of_separation_J_per_m2": 1.53, "shortest_distance_across_A": 2.15, "contact_potential_eV": -1.09}, "standard_errors": {}, "definitions": {"work_of_separation_J_per_m2": "The energy to part the interface into two relaxed slabs, with the film still strained.", "shortest_distance_across_A": "The shortest distance between an atom of the substrate and one of the film.", "contact_potential_eV": "The film's work function less the substrate's, on the bare faces that join."}, "search": ["the learned potential PET-MAD, with D3's dispersion, relaxed 32 placings, and has a work of separation of 1.45 J/m² for this one", "RuO₂ ends, before relaxing and in one cell of its face, in O, Ru₂O₂ at 1.2 Å, O at 2.5 Å", "Ag₃Sn ends, before relaxing and in one cell of its face, in AgSn, Ag₂ at 0.9 Å, Ag₂ at 2.6 Å"], "other_endings": [], "bonding": "shortest distance across 2.15 Å (Sn–O, the film's atom first); contacts within 1.17 times their covalent radii and 0.7 Å of both atoms' shortest: Sn–O 3.4 per nm² at 2.15–2.16 Å, Ag–O 5.1 per nm² at 2.20–2.31 Å, Ag–Ru 1.7 per nm² at 3.27 Å", "structure": {"cell_A": [[0.0, 6.32, 0.0], [-9.331, 0.0, 0.0], [0.0, 0.0, 40.32]], "symbols": "O Ru Ru O O O O Ru Ru O O O O Ru Ru O O O O Ru Ru O O O O Ru Ru O O O O Ru Ru O O O O Ru Ru O O O O Ru Ru O O O O Ru Ru O O O O Ru Ru O O O O Ru Ru O O O O Ru Ru O O O Sn Ag Ag Ag Ag Ag Ag Sn Sn Ag Ag Ag Ag Ag Ag Sn Sn Ag Ag Ag Ag Ag Ag Sn Sn Ag Ag Ag Ag Ag Ag Sn Sn Ag Ag Ag Ag Ag Ag Sn Sn Ag Ag Ag Ag Ag Ag Sn", "substrate_atoms": 72, "positions_from_the_learned_potential_A": [[-6.22, 0.0, 6.82], [-6.22, 3.16, 8.09], [-4.67, 0.0, 7.91], [-4.66, 1.96, 7.94], [-4.66, 4.36, 7.94], [-6.22, 0.0, 9.2], [-6.22, 3.16, 9.96], [-6.22, 0.0, 11.14], [-4.67, 3.16, 11.17], [-4.66, 5.1, 11.16], [-4.66, 1.22, 11.16], [-6.22, 3.16, 12.39], [-6.22, 0.0, 13.09], [-6.22, 3.16, 14.3], [-4.66, 6.32, 14.33], [-4.66, 1.94, 14.32], [-4.66, 4.38, 14.32], [-6.22, 6.31, 15.53], [-6.22, 3.19, 16.21], [-6.22, 6.3, 17.42], [-4.69, 3.16, 17.42], [-4.67, 5.09, 17.52], [-4.69, 1.22, 17.46], [-6.22, 3.17, 18.65], [-3.11, 0.0, 6.82], [-3.11, 3.16, 8.09], [-1.56, 0.0, 7.91], [-1.55, 1.96, 7.94], [-1.55, 4.36, 7.94], [-3.11, 0.0, 9.2], [-3.11, 3.16, 9.96], [-3.11, 0.0, 11.14], [-1.56, 3.16, 11.17], [-1.55, 5.1, 11.16], [-1.55, 1.22, 11.16], [-3.11, 3.16, 12.39], [-3.11, 0.0, 13.09], [-3.1, 3.16, 14.32], [-1.56, 0.0, 14.35], [-1.55, 1.94, 14.33], [-1.55, 4.38, 14.32], [-3.11, 6.31, 15.57], [-3.09, 3.17, 16.26], [-3.09, 6.29, 17.55], [-1.55, 3.12, 17.48], [-1.55, 5.06, 17.61], [-1.55, 1.2, 17.52], [-3.17, 3.05, 18.79], [-0.0, 0.0, 6.82], [-9.33, 3.16, 8.09], [-7.78, 0.0, 7.91], [-7.77, 1.96, 7.94], [-7.77, 4.36, 7.94], [-9.33, 0.0, 9.2], [-0.0, 3.16, 9.96], [-9.33, 0.0, 11.14], [-7.78, 3.16, 11.17], [-7.77, 5.1, 11.16], [-7.77, 1.22, 11.16], [0.0, 3.16, 12.39], [0.0, 0.0, 13.09], [-0.0, 3.16, 14.32], [-7.78, 6.32, 14.33], [-7.78, 1.94, 14.32], [-7.78, 4.38, 14.31], [-9.33, 6.31, 15.57], [-0.02, 3.17, 16.26], [-0.02, 6.29, 17.55], [-7.75, 3.17, 17.42], [-7.76, 5.09, 17.52], [-7.75, 1.22, 17.47], [-9.27, 3.05, 18.8], [-6.18, 4.53, 33.5], [-6.18, 1.37, 33.24], [-3.85, 6.05, 32.69], [-3.85, 3.0, 32.68], [-6.18, 6.06, 30.91], [-6.18, 3.0, 30.91], [-3.85, 4.53, 30.16], [-3.85, 1.37, 30.17], [-6.18, 4.53, 28.37], [-6.18, 1.37, 28.38], [-3.85, 6.11, 27.58], [-3.85, 2.95, 27.58], [-6.18, 6.11, 25.88], [-6.18, 2.95, 25.88], [-3.85, 4.53, 25.09], [-3.85, 1.37, 25.09], [-6.18, 4.53, 23.23], [-6.19, 1.38, 23.35], [-3.86, 6.11, 22.62], [-3.88, 2.91, 22.49], [-6.19, 6.3, 20.76], [-6.19, 2.93, 20.83], [-3.86, 4.73, 20.19], [-3.77, 1.33, 19.94], [-1.52, 4.53, 33.5], [-1.52, 1.37, 33.24], [-8.51, 6.05, 32.69], [-8.51, 3.0, 32.68], [-1.52, 6.06, 30.91], [-1.52, 3.0, 30.91], [-8.52, 4.53, 30.16], [-8.51, 1.37, 30.17], [-1.52, 4.53, 28.37], [-1.52, 1.37, 28.38], [-8.52, 6.11, 27.58], [-8.52, 2.95, 27.58], [-1.52, 6.11, 25.88], [-1.52, 2.95, 25.88], [-8.52, 4.53, 25.09], [-8.52, 1.37, 25.09], [-1.52, 4.56, 23.32], [-1.52, 1.39, 23.32], [-8.51, 6.11, 22.62], [-8.49, 2.91, 22.49], [-1.52, 6.21, 20.81], [-1.52, 3.03, 20.95], [-8.51, 4.72, 20.19], [-8.6, 1.33, 19.92]], "relaxed_positions_A": [[-6.22, 0.0, 6.82], [-6.22, 3.16, 8.09], [-4.67, 0.0, 7.91], [-4.66, 1.96, 7.94], [-4.66, 4.36, 7.94], [-6.22, 0.0, 9.2], [-6.22, 3.16, 9.96], [-6.22, 0.0, 11.14], [-4.67, 3.16, 11.17], [-4.66, 5.1, 11.16], [-4.66, 1.22, 11.16], [-6.22, 3.16, 12.39], [-6.22, 0.0, 13.09], [-6.22, 3.16, 14.3], [-4.66, 6.32, 14.34], [-4.66, 1.93, 14.32], [-4.66, 4.39, 14.32], [-6.22, 6.31, 15.55], [-6.22, 3.16, 16.2], [-6.22, 6.28, 17.47], [-4.69, 3.16, 17.41], [-4.66, 5.07, 17.5], [-4.68, 1.2, 17.55], [-6.22, 3.21, 18.62], [-3.11, 0.0, 6.82], [-3.11, 3.16, 8.09], [-1.56, 0.0, 7.91], [-1.55, 1.96, 7.94], [-1.55, 4.36, 7.94], [-3.11, 0.0, 9.2], [-3.11, 3.16, 9.96], [-3.11, 0.0, 11.14], [-1.56, 3.16, 11.17], [-1.55, 5.1, 11.16], [-1.55, 1.22, 11.16], [-3.11, 3.16, 12.39], [-3.11, 0.0, 13.09], [-3.11, 3.16, 14.31], [-1.56, 0.01, 14.34], [-1.55, 1.93, 14.32], [-1.55, 4.4, 14.33], [-3.11, 6.31, 15.57], [-3.1, 3.13, 16.23], [-3.08, 6.25, 17.52], [-1.55, 3.08, 17.44], [-1.56, 4.99, 17.53], [-1.55, 1.18, 17.51], [-3.14, 3.05, 18.77], [-0.0, 0.0, 6.82], [-9.33, 3.16, 8.09], [-7.78, 0.0, 7.91], [-7.77, 1.96, 7.94], [-7.77, 4.36, 7.94], [-9.33, 0.0, 9.2], [-0.0, 3.16, 9.96], [-9.33, 0.0, 11.14], [-7.78, 3.16, 11.17], [-7.77, 5.1, 11.16], [-7.77, 1.22, 11.16], [0.0, 3.16, 12.39], [0.0, 0.0, 13.09], [-0.0, 3.16, 14.31], [-7.78, 6.32, 14.34], [-7.78, 1.93, 14.32], [-7.78, 4.39, 14.32], [-9.33, 6.31, 15.57], [-0.01, 3.13, 16.23], [-0.04, 6.25, 17.52], [-7.75, 3.16, 17.41], [-7.78, 5.07, 17.5], [-7.76, 1.2, 17.56], [-9.3, 3.05, 18.78], [-6.19, 4.47, 33.49], [-6.19, 1.31, 33.22], [-3.86, 5.99, 32.68], [-3.86, 2.95, 32.67], [-6.19, 6.0, 30.9], [-6.19, 2.94, 30.9], [-3.86, 4.47, 30.15], [-3.86, 1.31, 30.16], [-6.19, 4.47, 28.36], [-6.19, 1.31, 28.37], [-3.86, 6.05, 27.57], [-3.86, 2.89, 27.57], [-6.19, 6.05, 25.87], [-6.19, 2.89, 25.87], [-3.86, 4.47, 25.07], [-3.86, 1.31, 25.08], [-6.19, 4.52, 23.18], [-6.19, 1.36, 23.34], [-3.87, 6.08, 22.62], [-3.89, 2.87, 22.44], [-6.2, 6.25, 20.74], [-6.2, 2.94, 20.8], [-3.81, 4.77, 20.16], [-3.85, 1.35, 19.88], [-1.53, 4.47, 33.49], [-1.52, 1.31, 33.22], [-8.52, 5.99, 32.68], [-8.52, 2.95, 32.67], [-1.52, 6.0, 30.9], [-1.52, 2.94, 30.9], [-8.52, 4.47, 30.15], [-8.52, 1.31, 30.16], [-1.53, 4.47, 28.36], [-1.53, 1.31, 28.37], [-8.52, 6.05, 27.57], [-8.52, 2.89, 27.57], [-1.53, 6.05, 25.87], [-1.53, 2.89, 25.87], [-8.52, 4.47, 25.07], [-8.52, 1.31, 25.08], [-1.53, 4.55, 23.27], [-1.53, 1.38, 23.31], [-8.52, 6.08, 22.62], [-8.5, 2.87, 22.44], [-1.53, 6.29, 20.8], [-1.53, 3.05, 20.91], [-8.57, 4.76, 20.16], [-8.55, 1.35, 19.87]], "largest_force_eV_per_A": 0.032}, "run_times": ["structure search with the learned potential PET-MAD and D3 (120 atoms): 195 s on 16 vCPUs (AMD EPYC).", "r²SCAN+rVV10 relaxation of a slab in our DFT code, 3 runs (48 to 120 atoms): 109 to 448 s each on 16 vCPUs (Intel Xeon).", "r²SCAN+rVV10 single point of a slab in our DFT code, 3 runs (48 to 120 atoms): 72 to 338 s each on 16 vCPUs (AMD EPYC, Intel Xeon)."]}